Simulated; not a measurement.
{"material": "amorphous SiO₂/largely crystalline HfO₂ with an oxide layer of 50% Al and 50% Ho, at 10.9×10¹⁴ cations/cm²", "family": "thinner and thicker dipole layers between amorphous silica and largely crystalline hafnia", "design": {"dopant": "Al", "codopant": "Ho", "share": 50, "cations": 12}, "added_cations_1e14_per_cm2": {"Al": 5.44, "Ho": 5.44}, "method": "Learned potentials made this structure. NEP89 quenched the two films, and PET-MAD relaxed them, and then, with every mass set to 25 u, melted the middle of the stack at 5000 K, held it at 3200 K for 4.5 ps, cooled it to 1400 K in 9 ps and then to 100 K, and relaxed it. r²SCAN in our DFT code at 500 eV (PAW, Γ point, dipole correction) then relaxed it for up to 12 steps, towards 0.12 eV/Å. Atoms tagged 0 stayed where the potentials put them, and those tagged 2 moved as one body. The undoped stacks' and crystalline oxides' values were calculated beforehand in our DFT code, with the same PAW files. A threshold shift is the vacuum step of a blank, which is the same stack with a layer of HfO₂, less this stack's. The learned potential is poor for open 4f shells, so it melted Y in place of Ho, and only the DFT relaxation tells the two apart. There Ho is trivalent, with its 4f electrons held in the core, so their levels are left out of the gap. The blank's layer has as many cations as this one. What HSE06 adds to the blank is taken from a blank with eight. No cell was tested for whether bonds still join the silica to the hafnia.", "check_against_measurements": "At this dose the method failed its check. With La, Al and Y, mean shifts from the blank were 0.37 V off, where predicting no shift gives 0.29, though the three came out in the measured order. From the stack with no layer, which wasn't the check's zero, they were 0.20 V off. The measured values were interpolated or scaled from other doses, and the other elements and quantities are unchecked at this one. Measured with Al alone, in other stacks: +40 mV for each 10¹⁴/cm² (Suarez-Segovia et al., IEEE Electron Device Letters), and +0.12 V for 0.56 nm of its oxide (Zheng et al., IEEE Transactions on Electron Devices, 2022). No measured shift was compared for Ho.", "limits": "There is no silicon channel, gate metal or fixed charge, and the layer was put at the interface by hand. The potentials have no explicit long-range electrostatics. PET-MAD's energies favour large dipoles more than r²SCAN's do, so it probably exaggerates differences between layers. The slab's free faces can set its gap. The melt's height is fixed by an assumed volume for each oxide, which the added thickness mostly repeats.", "note": "This is one small glass. Its step scatters from glass to glass by 0.6 to 1.2 V, depending on the layer, so only the mean of many is a prediction. A state's shares are as our DFT code divides it among the atoms, and another division would give other shares.", "caution": "Some of these results are doubtful; see the notes after them.", "zero_of_the_shifts": "The blank only adds HfO₂ to HfO₂, which should shift nothing, yet its vacuum step lies 0.41 ± 0.05 V from that of the stack with no layer, for an unknown cause. So the zero of these shifts is unsure by about that much, and those from the blank were mostly more negative than the measured ones. This layer's mean shift is negative from the blank and positive from the stack with no layer, so the calculation doesn't show which way it moves a threshold.", "threshold_shift_of_all_cells_V": {"mean": -0.282, "standard_error": 0.087, "cells": 128, "mean_from_the_stack_with_no_layer": 0.128}, "r2SCAN": {"vacuum_step_hafnia_less_silica_eV": -1.789, "slab_gap_eV": 3.992, "highest_filled_state_shares": {"O": 0.95, "Si": 0.01, "Hf": 0.0, "Ho": 0.02, "Al": 0.02}, "lowest_empty_state_shares": {"O": 0.4, "Si": 0.0, "Hf": 0.6, "Ho": 0.0, "Al": 0.01}, "threshold_shift_V": -0.066, "largest_force_left_eV_per_angstrom": 0.089, "dopants": {"Al": {"effective_coordination_number": 4.24, "oxygen_bond_angstrom": 1.801, "share_of_its_oxygens_on_Si": 0.24, "share_of_its_oxygens_on_Hf": 0.57}, "Ho": {"effective_coordination_number": 5.24, "oxygen_bond_angstrom": 2.243, "share_of_its_oxygens_on_Si": 0.5, "share_of_its_oxygens_on_Hf": 0.36}}, "Si_O_Si_bridges": 42, "oxygens_on_one_Si": 12, "O_O_bonds": 0}, "structure_from_the_learned_potentials": {"cell_angstrom": [10.5, 10.5, 30.0], "elements": "O O Si O O Si O Si Si O O O Si O O O O O O O O O O Si O O O O O Si Si O Si Si O O O O Si O O O O Si Si O Si Si Si O O Si Si O Si O O O Si O O O Si O Si O O Si O O O Si O O Hf O O O Hf O Hf O O O O O O Hf O O Hf O O O O O Hf O Hf O Hf O Hf O Hf Hf O Hf Hf Hf O Hf O O Hf O O Hf O Hf O Hf O O O O O O O O Hf Hf O Hf O O O O Hf O Hf O O O O O Ho O O O O O O Al O O Ho O O Al Ho Al Ho Al Al O Ho O O O O Al Ho O", "tags": "101110010000011110111100011001100101111000100010100000101101001000011010121221211211122112111121122211222212222121212122112212211112111222211212111111111111111111111111111111", "positions_angstrom": [[6.933, 7.832, 11.418], [4.267, 9.809, 8.714], [2.237, 2.661, 10.459], [6.491, 5.769, 15.065], [3.228, 3.155, 11.61], [1.011, 0.326, 6.667], [6.202, 9.382, 6.794], [7.95, 0.29, 11.925], [4.406, 6.244, 7.136], [1.91, 1.123, 5.566], [3.037, 5.492, 7.527], [6.726, 3.792, 5.106], [10.164, 8.204, 6.554], [1.092, 6.522, 9.92], [8.673, 0.689, 13.299], [0.75, 2.404, 11.162], [9.026, 3.81, 11.215], [7.624, 4.59, 7.524], [2.372, 9.267, 10.527], [6.468, 10.252, 12.426], [5.131, 3.552, 13.978], [2.764, 1.253, 9.866], [8.337, 10.475, 7.785], [10.288, 6.881, 9.096], [7.386, 8.302, 8.833], [1.984, 3.794, 9.286], [8.552, 9.764, 10.824], [5.408, 3.419, 7.388], [9.9, 5.67, 8.09], [2.935, 8.572, 11.935], [5.989, 8.66, 12.461], [10.489, 1.35, 7.373], [3.357, 1.663, 6.092], [1.164, 6.393, 11.516], [8.288, 2.269, 6.453], [0.995, 4.835, 11.962], [8.725, 5.901, 14.054], [2.626, 6.931, 11.882], [8.006, 8.277, 10.321], [9.252, 4.658, 5.602], [2.946, 2.609, 7.374], [0.332, 9.541, 5.941], [4.532, 8.69, 11.832], [2.288, 4.052, 7.702], [7.985, 3.82, 6.134], [8.599, 2.178, 9.088], [7.956, 2.938, 10.348], [4.647, 9.438, 7.173], [2.79, 10.257, 9.284], [0.233, 6.815, 5.92], [1.908, 10.267, 7.892], [6.268, 4.406, 8.378], [8.918, 1.454, 7.691], [4.84, 5.424, 5.77], [5.129, 4.948, 14.834], [10.433, 8.205, 8.169], [2.39, 9.039, 13.355], [6.685, 3.834, 9.839], [7.622, 9.087, 7.448], [9.127, 7.137, 10.182], [4.16, 0.255, 6.32], [5.475, 5.844, 8.344], [10.434, 3.524, 12.008], [4.175, 7.852, 6.926], [10.364, 5.351, 6.558], [8.543, 8.26, 6.395], [1.026, 4.237, 6.701], [9.949, 6.969, 13.816], [0.532, 3.89, 16.743], [4.233, 2.712, 5.176], [7.428, 1.762, 11.351], [5.255, 3.833, 5.792], [0.07, 2.356, 19.214], [6.708, 0.727, 24.833], [6.885, 2.391, 20.706], [6.712, 4.227, 24.843], [1.457, 0.725, 24.834], [8.443, 1.264, 21.034], [2.753, 9.468, 24.465], [2.595, 2.879, 15.379], [6.535, 6.014, 20.636], [9.478, 2.475, 23.074], [0.591, 0.626, 21.167], [6.182, 8.077, 13.911], [3.125, 1.982, 20.078], [9.15, 7.727, 24.886], [6.756, 5.974, 22.882], [4.13, 3.893, 19.727], [5.499, 4.123, 21.281], [6.753, 9.477, 22.876], [1.181, 5.96, 20.76], [0.524, 9.827, 18.888], [2.452, 7.343, 20.033], [5.812, 7.886, 21.187], [6.758, 2.483, 22.88], [2.878, 9.232, 17.07], [9.328, 4.009, 18.997], [1.505, 5.971, 22.882], [2.755, 2.471, 24.467], [6.709, 7.728, 24.835], [7.173, 8.739, 18.113], [7.855, 4.338, 20.322], [8.005, 9.474, 24.46], [4.225, 9.47, 23.074], [0.091, 0.725, 23.36], [8.006, 2.473, 24.464], [8.434, 10.369, 17.576], [8.006, 5.974, 24.467], [2.754, 5.969, 24.469], [0.09, 7.724, 23.361], [3.898, 7.721, 24.892], [4.031, 0.796, 18.63], [3.903, 4.219, 24.894], [8.07, 2.196, 18.698], [5.339, 7.721, 23.364], [0.258, 7.75, 21.241], [4.228, 5.971, 23.081], [6.859, 1.37, 17.145], [1.457, 7.721, 24.837], [0.094, 4.224, 23.364], [2.549, 4.413, 20.787], [1.498, 9.29, 20.603], [9.15, 0.721, 24.885], [9.477, 9.475, 23.068], [5.747, 0.621, 21.208], [3.898, 0.716, 24.887], [1.508, 2.481, 22.88], [2.3, 1.197, 17.572], [7.925, 9.473, 19.94], [0.068, 4.191, 21.226], [3.516, 7.876, 18.345], [5.344, 4.223, 23.368], [5.131, 5.582, 19.221], [1.346, 2.548, 20.775], [9.009, 8.27, 14.143], [4.23, 2.474, 23.08], [1.504, 9.472, 22.878], [9.153, 4.222, 24.888], [5.339, 0.721, 23.362], [7.495, 6.905, 19.155], [9.308, 0.575, 19.4], [1.461, 4.224, 24.842], [0.169, 1.04, 16.291], [9.478, 5.974, 23.078], [5.371, 7.781, 17.748], [4.973, 4.473, 16.419], [9.204, 10.13, 15.328], [2.961, 3.877, 17.96], [2.485, 6.534, 17.21], [7.694, 7.705, 16.445], [0.542, 9.038, 15.997], [0.667, 6.414, 14.717], [5.462, 2.432, 19.142], [1.251, 10.174, 17.168], [7.594, 2.713, 15.637], [3.285, 9.674, 19.653], [2.734, 4.019, 13.457], [6.915, 0.246, 15.496], [3.783, 5.729, 14.387], [3.871, 3.138, 16.558], [9.242, 4.155, 15.342], [1.322, 2.301, 16.516], [6.547, 5.827, 17.35], [7.502, 7.242, 14.704], [6.606, 9.547, 21.102], [4.832, 1.71, 16.788], [6.566, 1.729, 13.996], [5.854, 10.352, 18.301], [0.024, 7.209, 12.314], [8.465, 4.73, 17.402], [0.48, 5.368, 18.928], [1.616, 5.053, 17.576], [2.209, 7.878, 15.219], [10.359, 3.305, 13.588]]}, "structure_after_r2SCAN": {"cell_angstrom": [10.5, 10.5, 30.0], "elements": "O O Si O O Si O Si Si O O O Si O O O O O O O O O O Si O O O O O Si Si O Si Si O O O O Si O O O O Si Si O Si Si Si O O Si Si O Si O O O Si O O O Si O Si O O Si O O O Si O O Hf O O O Hf O Hf O O O O O O Hf O O Hf O O O O O Hf O Hf O Hf O Hf O Hf Hf O Hf Hf Hf O Hf O O Hf O O Hf O Hf O Hf O O O O O O O O Hf Hf O Hf O O O O Hf O Hf O O O O O Ho O O O O O O Al O O Ho O O Al Ho Al Ho Al Al O Ho O O O O Al Ho O", "tags": "101110010000011110111100011001100101111000100010100000101101001000011010121221211211122112111121122211222212222121212122112212211112111222211212111111111111111111111111111111", "positions_angstrom": [[6.951, 7.85, 11.41], [4.267, 9.809, 8.714], [2.255, 2.663, 10.442], [6.549, 5.789, 14.962], [3.265, 3.149, 11.576], [1.011, 0.326, 6.667], [6.202, 9.382, 6.794], [8.01, 0.301, 11.887], [4.406, 6.244, 7.136], [1.91, 1.123, 5.566], [3.037, 5.492, 7.527], [6.726, 3.792, 5.106], [10.164, 8.204, 6.554], [1.116, 6.526, 9.886], [8.758, 0.698, 13.242], [0.771, 2.424, 11.15], [9.066, 3.851, 11.167], [7.624, 4.59, 7.524], [2.365, 9.267, 10.505], [6.529, 10.279, 12.396], [5.193, 3.562, 13.886], [2.768, 1.256, 9.844], [8.337, 10.475, 7.785], [10.288, 6.881, 9.096], [7.386, 8.302, 8.833], [1.988, 3.801, 9.283], [8.587, 9.77, 10.782], [5.408, 3.419, 7.388], [9.9, 5.67, 8.09], [2.967, 8.589, 11.896], [6.008, 8.704, 12.427], [10.489, 1.35, 7.373], [3.357, 1.663, 6.092], [1.229, 6.412, 11.478], [8.288, 2.269, 6.453], [1.04, 4.858, 11.941], [8.764, 5.938, 13.935], [2.696, 6.942, 11.83], [8.024, 8.281, 10.309], [9.252, 4.658, 5.602], [2.946, 2.609, 7.374], [0.332, 9.541, 5.941], [4.559, 8.769, 11.779], [2.288, 4.052, 7.702], [7.985, 3.82, 6.134], [8.599, 2.178, 9.088], [7.979, 2.966, 10.336], [4.647, 9.438, 7.173], [2.792, 10.259, 9.274], [0.233, 6.815, 5.92], [1.908, 10.267, 7.892], [6.268, 4.406, 8.378], [8.918, 1.454, 7.691], [4.84, 5.424, 5.77], [5.191, 4.961, 14.73], [10.433, 8.205, 8.169], [2.424, 9.047, 13.316], [6.694, 3.844, 9.84], [7.622, 9.087, 7.448], [9.133, 7.129, 10.186], [4.16, 0.255, 6.32], [5.475, 5.844, 8.344], [10.462, 3.556, 11.979], [4.175, 7.852, 6.926], [10.364, 5.351, 6.558], [8.543, 8.26, 6.395], [1.026, 4.237, 6.701], [9.985, 7.015, 13.746], [0.564, 3.936, 16.59], [4.233, 2.712, 5.176], [7.478, 1.795, 11.364], [5.255, 3.833, 5.792], [0.106, 2.418, 19.06], [6.725, 0.795, 24.682], [6.91, 2.452, 20.563], [6.728, 4.295, 24.692], [1.474, 0.793, 24.683], [8.467, 1.321, 20.903], [2.769, 9.536, 24.314], [2.637, 2.918, 15.262], [6.546, 6.071, 20.489], [9.495, 2.543, 22.923], [0.601, 0.686, 21.017], [6.178, 8.113, 13.875], [3.144, 2.04, 19.937], [9.166, 7.795, 24.735], [6.773, 6.042, 22.731], [4.149, 3.952, 19.587], [5.504, 4.186, 21.136], [6.77, 9.545, 22.725], [1.202, 6.021, 20.604], [0.556, 9.884, 18.753], [2.494, 7.384, 19.903], [5.827, 7.954, 21.039], [6.774, 2.552, 22.729], [2.905, 9.258, 16.958], [9.347, 4.066, 18.891], [1.522, 6.039, 22.731], [2.772, 2.539, 24.316], [6.726, 7.796, 24.684], [7.209, 8.78, 17.988], [7.871, 4.403, 20.211], [8.021, 9.542, 24.309], [4.242, 9.538, 22.923], [0.108, 0.793, 23.209], [8.022, 2.541, 24.313], [8.464, 10.419, 17.439], [8.022, 6.042, 24.316], [2.77, 6.037, 24.318], [0.107, 7.792, 23.21], [3.915, 7.789, 24.741], [4.067, 0.843, 18.507], [3.92, 4.288, 24.743], [8.088, 2.25, 18.586], [5.356, 7.79, 23.213], [0.287, 7.815, 21.088], [4.244, 6.04, 22.93], [6.892, 1.413, 17.01], [1.473, 7.789, 24.686], [0.111, 4.292, 23.213], [2.563, 4.469, 20.645], [1.529, 9.349, 20.46], [9.166, 0.79, 24.734], [9.493, 9.543, 22.917], [5.762, 0.681, 21.057], [3.914, 0.784, 24.736], [1.524, 2.549, 22.729], [2.333, 1.229, 17.436], [7.96, 9.524, 19.816], [0.075, 4.255, 21.068], [3.559, 7.915, 18.226], [5.361, 4.292, 23.217], [5.144, 5.647, 19.07], [1.368, 2.608, 20.624], [9.032, 8.31, 14.058], [4.246, 2.542, 22.929], [1.52, 9.54, 22.727], [9.17, 4.29, 24.736], [5.356, 0.79, 23.211], [7.524, 6.95, 19.031], [9.337, 0.631, 19.273], [1.477, 4.292, 24.691], [0.199, 1.08, 16.166], [9.494, 6.042, 22.927], [5.416, 7.831, 17.624], [5.035, 4.499, 16.316], [9.249, 10.176, 15.232], [2.983, 3.916, 17.819], [2.531, 6.569, 17.093], [7.736, 7.715, 16.343], [0.57, 9.079, 15.887], [0.676, 6.464, 14.684], [5.482, 2.497, 19.014], [1.283, 10.221, 17.044], [7.657, 2.76, 15.526], [3.317, 9.714, 19.524], [2.782, 4.064, 13.384], [6.947, 0.305, 15.365], [3.839, 5.736, 14.291], [3.917, 3.176, 16.434], [9.264, 4.236, 15.262], [1.352, 2.34, 16.381], [6.578, 5.887, 17.231], [7.535, 7.276, 14.602], [6.621, 9.608, 20.952], [4.868, 1.748, 16.677], [6.661, 1.798, 13.889], [5.891, 10.402, 18.188], [0.106, 7.256, 12.265], [8.486, 4.789, 17.302], [0.508, 5.421, 18.775], [1.644, 5.092, 17.431], [2.221, 7.917, 15.161], [10.36, 3.344, 13.554]]}, "notes_on_the_results": {"known_limit": "Where our DFT code holds a lanthanide's 4f shell in the core, it uses pslibrary's PAW files with an added f projector. That projector was set by agreement with VASP, so a repeat in VASP isn't wholly independent. "}, "run_times": ["melt and quench of 2 cells with the learned potential PET-MAD, 64 runs (174 atoms): 2,247 to 5,195 s each on 4 vCPUs (AMD EPYC, Intel Xeon).", "r²SCAN relaxation in our DFT code, 128 runs (174 atoms): 154 to 872 s each on 16 vCPUs (AMD EPYC, Intel Xeon).", "HSE06 single point in our DFT code, 4 runs (174 atoms): 819 to 1,365 s each on 16 vCPUs (AMD EPYC, Intel Xeon)."]}